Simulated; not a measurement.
{"formula": "KBaB5O9", "space_group": "P2_1/c", "property": "the band gap in LAK, TASK, mTASK or HLE17, semilocal stand-ins for a hybrid", "method": {"name": "a meta-GGA made for gaps, starting from the crystal as relaxed in r²SCAN", "program": "VASP 6.6.1", "settings": {"functional": "mTASK"}, "run_in": "mTASK", "in_general": "Each meta-GGA is self-consistent on the ground state's structure and magnetic order, without spin–orbit coupling. Against measured gaps, our mean signed errors for s–p semiconductors and for insulators over 4.5 eV were: TASK +0.1 and −0.5 eV, mTASK +0.4 and +0.5, LAK −0.2 and −2.4, HLE17 −0.3 and −1.7, and r²SCAN −0.6 and −2.5. All were low for oxides with empty d shells, and TASK averaged −0.7 in oxides and fluorides. VASP gives the levels, and our own scripts find the band edges. Any check in GPAW calls Libxc through a wrapper of our own for LAK and HLE17, and makes some of its PAW files afresh."}, "structure": {"cell": {"a": 6.69, "b": 14.509, "c": 8.482, "beta": 104.49}, "sites": [["K", "4e", 0.0335, 0.0856, 0.3411], ["Ba", "4e", 0.4079, 0.7273, 0.4442], ["B", "4e", 0.0457, 0.1537, 0.8599], ["B", "4e", 0.0847, 0.2443, 0.6185], ["B", "4e", 0.2968, 0.5617, 0.729], ["B", "4e", 0.3313, 0.1155, 0.7288], ["B", "4e", 0.42, 0.548, 0.1739], ["O", "4e", 0.0078, 0.1848, 0.0156], ["O", "4e", 0.0147, 0.7305, 0.7604], ["O", "4e", 0.0912, 0.5744, 0.6964], ["O", "4e", 0.2456, 0.1891, 0.6038], ["O", "4e", 0.2595, 0.1299, 0.8733], ["O", "4e", 0.2828, 0.0256, 0.6529], ["O", "4e", 0.361, 0.6356, 0.1486], ["O", "4e", 0.3691, 0.0264, 0.2698], ["O", "4e", 0.4372, 0.6313, 0.7273]], "relaxed_in": "r²SCAN", "starting_structure": "a measured one from the Crystallography Open Database"}, "values": {"band_gap_in_mTASK_in_eV": 8.54, "excess_of_the_least_direct_gap_over_the_band_gap_in_mTASK_in_eV": 0.02}, "notes_on_the_results": {"notes": ["Band gap in mTASK, by VASP, on the structure that r²SCAN gave: 8.54 eV, indirect, from a point near k = (0.27, 0, 0.13) to Γ. At their nearest, the two edges' k-points lie 0.30 Å⁻¹ apart. The least direct gap is 8.56 eV, at Γ. Here k is in the reciprocal axes of the conventional cell.", "Band gap in r²SCAN itself, by our DFT code in the ground state: 5.62 eV, indirect, from a point near k = (0.26, 0, 0.13) to Γ."]}, "run_times": {"this_calculation": ["VASP, mTASK ground state and band-edge search (64 atoms, 12 k-points): 69 min on 16 vCPUs (AMD EPYC)."]}}